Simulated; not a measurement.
{"formula": "FePtSnO6", "space_group": "P4_2nm", "property": "electric field gradients and quadrupole couplings", "method": {"name": "r²SCAN+U (U = 2.5 eV on Fe)", "program": "dft", "known_error": "In our tests on 74 crystals, none a known magnet or with a U, 83 quadrupole couplings lay typically 10% from the measured ones, but small ones can be far off, and in four salts with nearly degenerate d orbitals Fe's Mössbauer splittings were mostly 1.6 to 3 times too large."}, "notes": ["The gradients are for atoms at rest. Vzz is the tensor's principal value of largest size. A coupling is the size of eQVzz/h, for the isotope's tabulated quadrupole moment Q (Stone, IAEA, INDC(NDS)-0833, 2021). A site's number counts its element's sites in the structure's order.", "Spin–orbit coupling is left out, which can move the gradients at and beside Pt and Sn. In our tests it moved some heavy elements' by next to nothing, and Bi's in Bi₂Se₃ by over half.", "The gradients are those of the magnetic state, whose order, uneven filling of the orbitals or slight distortion can give a site a gradient or an asymmetry that the structure's symmetry forbids. Where it makes a site's atoms differ, the largest is given. An NQR line leaves out the hyperfine field of that order, which would split it.", "The remaining notes are on the crystal's structure and ground state.", "r²SCAN+U can choose the wrong magnetic order, or give one to a crystal that really has none."], "caution": "Some of these results are doubtful; see the notes after them.", "values": {"sites": {"Fe": {"Vzz_1e21_V_per_m2": 3.6, "asymmetry": 0.43}, "Pt": {"Vzz_1e21_V_per_m2": null}, "Sn": {"Vzz_1e21_V_per_m2": 7.54, "asymmetry": 0.08}, "O1": {"Vzz_1e21_V_per_m2": 10.5, "asymmetry": 0.95, "Vzz_axis": "towards a neighbouring Pt", "isotope": "17O", "quadrupole_coupling_size_MHz": 6.49, "highest_NQR_line_MHz": 1.73}, "O2": {"Vzz_1e21_V_per_m2": -10.6, "asymmetry": 0.95, "Vzz_axis": "at right angles to c", "isotope": "17O", "quadrupole_coupling_size_MHz": 6.59, "highest_NQR_line_MHz": 1.76}, "O3": {"Vzz_1e21_V_per_m2": 9.65, "asymmetry": 0.5, "Vzz_axis": "towards a neighbouring Pt", "isotope": "17O", "quadrupole_coupling_size_MHz": 5.97, "highest_NQR_line_MHz": 1.72}}}, "structure": {"cell": {"a": 4.619, "c": 9.461}, "sites": [["Fe", "2a", 0, 0, 0], ["Pt", "2a", 0, 0, 0.3321], ["Sn", "2a", 0, 0, 0.6647], ["O", "4c", 0.188, 0.188, 0.1663], ["O", "4c", 0.1951, 0.1951, 0.4926], ["O", "4c", 0.2017, 0.2017, 0.8344]], "relaxed_in": "r²SCAN+U (U = 2.5 eV on Fe)", "starting_structure": "a calculated one from the Alexandria database"}, "ground_state": {"method": "r²SCAN+U", "program": "dft", "energy_above_hull_meV_per_atom": 54, "magnetic_order": "antiferromagnetic"}, "notes_on_the_results": {"notes": ["In 10²¹ V/m², Vzz comes out as −19.3 (asymmetry 0.55) at Pt. That isn't given as a value, since it's what is left of large parts that cancel, on which our codes have disagreed.", "By Löwdin's projections, O1's p orbital along the axis of Vzz holds 1.51 electrons, and the two across it 1.77 each on average; O2's p orbital along the axis of Vzz holds 1.83 electrons, and the two across it 1.60 each on average; O3's p orbital along the axis of Vzz holds 1.52 electrons, and the two across it 1.74 each on average. These counts move charge from anions to cations, so they compare only between sites with like neighbours, and to about 0.03 electron. In our tests such counts followed large changes of a gradient, but not always those of about 10%.", "At Fe and Sn, a coarser mesh of k-points may change the gradient by up to a quarter, or by 0.04 × 10²¹ V/m² where it is small.", "Where the asymmetry is near 1, Vzz's sign and axis say little.", "The remaining notes are on the crystal's structure and ground state.", "The electrons with a U may settle in several states, and this is the lowest that a search found in this cell.", "The crystal comes out as a metal with its U, which suits insulators: a U favours moments, and an order of charges or orbitals that would open a gap can be missed."]}, "run_times": {"this_property": ["r²SCAN+U single point with electric field gradients, 2 runs (36 atoms, spin-polarised): 51 s (147 k-points) and 55 s (243 k-points) on 16 vCPUs (AMD EPYC).", "r²SCAN+U single point (36 atoms, 256 k-points, spin-polarised): 83 s on 16 vCPUs (AMD EPYC).", "Together these used 50 vCPU-minutes."]}}